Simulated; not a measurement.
{"material": "Pm-3m ScPd₃(110) on I4₁md NbP(001)", "family": "joints between two conductors", "design": {"substrate": "NbP", "film": "ScPd3", "fit": 1}, "method": "One abrupt interface between two stoichiometric slabs in vacuum, at 0 K, with the film strained to the substrate. Indices are on the axes of each space group's standard setting. Each crystal was relaxed beforehand in r²SCAN+rVV10 in VASP. The learned potential PET-MAD ranked its faces and endings, and with D3 chose the arrangement, and but for magnetic metals and some other magnets set the film's thinning and inner displacements and each slab's far face, which DFT holds as they are. On earlier builds of our DFT code (PAW, 480 eV, dipole correction), r²SCAN+rVV10 first relaxed up to 6 Å on each side of the interface, and the same atoms of each slab alone, for up to three pairs of endings. The reported pair is the one that then had the highest work of separation less the cost of its two cuts, which is the potential's less what the bare slabs gain in DFT. The (001) of NbP is cut with its metal outermost. Wherever its bare slab's outer plane isn't yet wholly of P, the method starts that slab again with its outer bilayer slid and turned over, so that each Nb lies over an atom of P in the next bilayer, and each P over one of Nb. The film is then joined to the substrate again. PET-MAD, with D3, tries 48 placings of the two relaxed slabs as rigid bodies, and r²SCAN+rVV10 relaxes the best. That cell ends 0.43 J/m² below the first, so it's reported, and its positions from the learned potential are that placing's. In the reported joined cell, NbP's outer plane is wholly of P. The other bare slab is the search's own, and may not be its lowest.", "check_against_measurements": {"summary": "The works were compared with published values for 30 pairs. The 6 pairs of solid elements, whose values rest on estimated surface energies, were 0.27 J/m² off (root mean square), but the 24 of a metal on a carbide, nitride or boride, mostly measured as liquid drops and then raised by 28% (the median by which the solid metals' calculated surface energies exceed their liquids' measured surface tensions), were 1.3 J/m² too high on average, and their differences hardly beat predicting none (1.15 against 1.26 J/m²). The work functions of 41 faces, nearly all of elements, were 0.31 eV off, and 0.11 eV too low on average. Works between other compounds, and the distance, are unchecked. About a fifth of the library was added after this comparison: most of its magnets, ordered alloys and semimetals, every crystal of over 24 atoms, and those with Pr, Nd or a noble gas.", "properties": {"work of separation": {"bar": "missed, with an error in a change of 1.18 J/m², against a bar of 0.45 and 1.44 for predicting no change", "least_change_taken_as_resolved": "1.45 J/m²"}, "contact potential": {"bar": "missed, with an error in a change of 0.41 eV, against a bar of 0.30 and 0.82 for predicting no change", "least_change_taken_as_resolved": "0.45 eV"}}}, "warnings": ["Nothing tests how far the two crystals would react in time, or whether this interface could be grown. Other faces, endings or oxygen contents can give very different values."], "caution": "Some of these results are doubtful; see the notes after them.", "substrate": {"formula": "NbP", "space_group": "I4_1md", "lattice_lengths_A": [3.334, 3.334, 11.399], "face": "(001)", "cells_in_the_ending": 1, "outer_planes_before_relaxing": "Nb, P at 0.9 Å, Nb at 2.8 Å", "on_the_relaxed_bare_face": "each element's outermost atom lies at a depth of 0.0 Å for P and 0.9 Å for Nb", "bare_work_function_eV": 4.58}, "film": {"formula": "ScPd3", "space_group": "Pm-3m", "lattice_lengths_A": [3.966, 3.966, 3.966], "face": "(110)", "cells_in_the_ending": 1, "outer_planes_before_relaxing": "Pd₂, ScPd at 1.4 Å, Pd₂ at 2.8 Å", "on_the_relaxed_bare_face": "each element's outermost atom lies at a depth of 0.0 Å for Pd and 1.3 Å for Sc", "note": "The lattice lengths are the unstrained crystal's, and the bare levels the strained film's.", "bare_work_function_eV": 4.51}, "fit": "3 cells of ScPd₃(110) on 6 of NbP(001), with [1-11] along [010], in 66.7 Å² and 120 atoms; the film is strained by +3.0% and −2.9% in the plane and +0.3% along its normal", "values": {"work_of_separation_J_per_m2": 2.77, "shortest_distance_across_A": 2.21, "contact_potential_eV": -0.07}, "standard_errors": {}, "definitions": {"work_of_separation_J_per_m2": "The energy to part the interface into two relaxed slabs, with the film still strained.", "shortest_distance_across_A": "The shortest distance between an atom of the substrate and one of the film.", "contact_potential_eV": "The film's work function less the substrate's, on the bare faces that join."}, "search": ["the learned potential PET-MAD, with D3's dispersion, relaxed 30 placings of 3 pairs of endings, and has a work of separation of 3.98 J/m² for the first joined cell, against its own bare slabs", "NbP ends, before relaxing and in one cell of its face, in Nb, P at 0.9 Å, Nb at 2.8 Å", "ScPd₃ ends, before relaxing and in one cell of its face, in Pd₂, ScPd at 1.4 Å, Pd₂ at 2.8 Å"], "other_endings": ["ranked 0.28 J/m² behind, before the first pair was started again, was the pair with ScPd₃ ending in Pd, ScPd at 1.4 Å, Pd₂ at 2.8 Å (the cut goes through a plane of Pd₂, and leaves it partly filled, with Pd)", "ranked 0.84 J/m² behind, before the first pair was started again, was the pair with ScPd₃ ending in ScPd, Pd₂ at 1.4 Å, ScPd at 2.8 Å", "only the first pair of endings was started again, so the others' values aren't given"], "bonding": "shortest distance across 2.21 Å (Pd–P, the film's atom first); contacts within 1.17 times their covalent radii and 0.7 Å of both atoms' shortest: Pd–P 13.5 per nm² at 2.21–2.87 Å, Pd–Nb 4.5 per nm² at 2.90–2.95 Å", "structure": {"cell_A": [[6.669, 0.0, 0.0], [0.0, 10.003, 0.0], [0.0, 0.0, 40.32]], "symbols": "P Nb P Nb P Nb P Nb P Nb P Nb P Nb P Nb P Nb P Nb P Nb P Nb P Nb P Nb P Nb P Nb P Nb P Nb P Nb P Nb P Nb P Nb P Nb P Nb P Nb P Nb P Nb P Nb P Nb P Nb Sc Pd Pd Pd Sc Pd Pd Pd Sc Pd Pd Pd Sc Pd Pd Pd Sc Pd Pd Pd Sc Pd Pd Pd Sc Pd Pd Pd Sc Pd Pd Pd Sc Pd Pd Pd Sc Pd Pd Pd Sc Pd Pd Pd Sc Pd Pd Pd Sc Pd Pd Pd Sc Pd Pd Pd Sc Pd Pd Pd", "substrate_atoms": 60, "positions_from_the_learned_potential_A": [[1.67, 1.66, 6.93], [3.34, 3.33, 7.82], [0.0, 1.66, 9.75], [1.67, 3.33, 10.72], [0.0, 0.0, 12.61], [1.67, 1.67, 13.55], [1.67, 10.0, 15.45], [3.33, 1.67, 16.34], [3.33, 8.34, 19.04], [1.67, 6.67, 18.18], [1.67, 4.99, 6.93], [3.34, 6.66, 7.82], [0.0, 4.99, 9.75], [1.67, 6.66, 10.72], [0.0, 3.33, 12.61], [1.67, 5.0, 13.55], [1.67, 3.33, 15.45], [3.33, 5.0, 16.34], [6.67, 1.67, 19.04], [1.67, 10.0, 18.18], [1.67, 8.33, 6.93], [3.34, 9.99, 7.82], [0.0, 8.33, 9.75], [1.67, 10.0, 10.72], [0.0, 6.67, 12.61], [1.67, 8.34, 13.55], [1.67, 6.67, 15.45], [3.33, 8.34, 16.34], [6.67, 5.0, 19.04], [5.0, 3.33, 18.18], [5.0, 1.66, 6.93], [0.0, 3.33, 7.82], [3.34, 1.66, 9.75], [5.0, 3.33, 10.72], [3.33, 0.0, 12.61], [5.0, 1.67, 13.55], [5.0, 0.0, 15.45], [0.0, 1.67, 16.34], [6.67, 8.34, 19.04], [5.0, 10.0, 18.18], [5.0, 4.99, 6.93], [0.0, 6.66, 7.82], [3.34, 4.99, 9.75], [5.0, 6.66, 10.72], [3.33, 3.33, 12.61], [5.0, 5.0, 13.55], [5.0, 3.33, 15.45], [0.0, 5.0, 16.34], [3.33, 5.0, 19.04], [5.0, 6.67, 18.18], [5.0, 8.33, 6.93], [0.0, 9.99, 7.82], [3.34, 8.33, 9.75], [5.0, 10.0, 10.72], [3.33, 6.67, 12.61], [5.0, 8.34, 13.55], [5.0, 6.67, 15.45], [0.0, 8.34, 16.34], [3.33, 1.67, 19.04], [1.67, 3.33, 18.18], [2.3, 3.33, 33.3], [0.08, 5.0, 33.39], [0.09, 2.5, 32.15], [2.29, 0.83, 32.15], [4.53, 1.67, 30.67], [2.3, 3.33, 30.69], [2.3, 0.83, 29.29], [0.08, 2.5, 29.29], [2.3, 3.33, 27.9], [4.53, 1.67, 27.9], [0.08, 2.5, 26.49], [2.3, 0.83, 26.49], [4.53, 1.67, 25.09], [2.3, 3.33, 25.11], [2.31, 0.83, 23.72], [0.08, 2.5, 23.72], [2.3, 3.33, 22.3], [4.53, 1.66, 22.32], [0.11, 2.51, 21.01], [2.27, 0.82, 21.01], [0.08, 10.0, 33.3], [4.53, 1.66, 33.39], [4.54, 9.17, 32.15], [0.07, 7.5, 32.15], [2.3, 8.34, 30.67], [0.08, 10.0, 30.69], [0.08, 7.5, 29.29], [4.52, 9.17, 29.29], [0.08, 10.0, 27.9], [2.3, 8.33, 27.9], [4.53, 9.17, 26.49], [0.08, 7.5, 26.49], [2.3, 8.33, 25.09], [0.08, 10.0, 25.11], [0.08, 7.5, 23.72], [4.52, 9.16, 23.72], [0.08, 10.0, 22.3], [2.3, 8.33, 22.32], [4.56, 9.18, 21.01], [0.05, 7.48, 21.01], [4.53, 6.67, 33.3], [2.3, 8.33, 33.39], [2.31, 5.83, 32.15], [4.52, 4.16, 32.15], [0.08, 5.0, 30.67], [4.53, 6.66, 30.69], [4.53, 4.16, 29.29], [2.3, 5.84, 29.29], [4.53, 6.67, 27.9], [0.08, 5.0, 27.9], [2.3, 5.83, 26.49], [4.53, 4.17, 26.49], [0.08, 5.0, 25.09], [4.53, 6.67, 25.11], [4.53, 4.17, 23.72], [2.3, 5.83, 23.72], [4.53, 6.67, 22.3], [0.08, 5.0, 22.32], [2.34, 5.85, 21.01], [4.49, 4.15, 21.01]], "relaxed_positions_A": [[1.67, 1.66, 6.93], [3.34, 3.33, 7.82], [0.0, 1.66, 9.75], [1.67, 3.33, 10.72], [0.0, 0.0, 12.61], [1.67, 1.67, 13.55], [1.65, 9.98, 15.44], [3.31, 1.66, 16.3], [3.26, 8.31, 19.09], [1.61, 6.64, 18.22], [1.67, 4.99, 6.93], [3.34, 6.66, 7.82], [0.0, 4.99, 9.75], [1.67, 6.66, 10.72], [0.0, 3.33, 12.61], [1.67, 5.0, 13.55], [1.65, 3.35, 15.46], [3.32, 5.0, 16.37], [6.65, 1.55, 19.01], [1.66, 9.97, 18.15], [1.67, 8.33, 6.93], [3.34, 9.99, 7.82], [0.0, 8.33, 9.75], [1.67, 10.0, 10.72], [0.0, 6.67, 12.61], [1.67, 8.34, 13.55], [1.66, 6.66, 15.46], [3.33, 8.31, 16.34], [6.66, 4.95, 19.17], [4.99, 3.28, 18.15], [5.0, 1.66, 6.93], [0.0, 3.33, 7.82], [3.34, 1.66, 9.75], [5.0, 3.33, 10.72], [3.33, 0.0, 12.61], [5.0, 1.67, 13.55], [4.99, -0.01, 15.43], [-0.02, 1.67, 16.3], [6.61, 8.42, 19.01], [4.97, 10.0, 18.11], [5.0, 4.99, 6.93], [0.0, 6.66, 7.82], [3.34, 4.99, 9.75], [5.0, 6.66, 10.72], [3.33, 3.33, 12.61], [5.0, 5.0, 13.55], [4.98, 3.34, 15.44], [-0.03, 5.0, 16.37], [3.27, 4.91, 19.1], [4.97, 6.64, 18.31], [5.0, 8.33, 6.93], [0.0, 9.99, 7.82], [3.34, 8.33, 9.75], [5.0, 10.0, 10.72], [3.33, 6.67, 12.61], [5.0, 8.34, 13.55], [4.98, 6.66, 15.47], [-0.02, 8.31, 16.32], [3.36, 1.66, 18.99], [1.63, 3.29, 18.21], [2.43, 3.46, 33.27], [0.21, 5.13, 33.35], [0.22, 2.62, 32.11], [2.42, 0.96, 32.11], [4.66, 1.79, 30.64], [2.43, 3.46, 30.65], [2.43, 0.96, 29.25], [0.21, 2.63, 29.25], [2.43, 3.46, 27.86], [4.65, 1.79, 27.86], [0.21, 2.63, 26.45], [2.43, 0.96, 26.45], [4.66, 1.8, 25.04], [2.44, 3.46, 25.03], [2.43, 0.97, 23.64], [0.22, 2.6, 23.64], [2.51, 3.47, 22.26], [4.67, 1.8, 22.19], [0.21, 2.76, 20.88], [2.42, 0.94, 20.92], [0.21, 10.13, 33.27], [4.65, 1.79, 33.35], [4.67, 9.29, 32.11], [0.2, 7.63, 32.11], [2.43, 8.46, 30.64], [0.21, 10.13, 30.65], [0.21, 7.62, 29.25], [4.65, 9.3, 29.25], [0.21, 10.13, 27.86], [2.43, 8.46, 27.86], [4.65, 9.29, 26.45], [0.21, 7.63, 26.45], [2.42, 8.47, 25.07], [0.2, 10.13, 25.04], [0.19, 7.63, 23.69], [4.63, 9.31, 23.64], [0.16, 10.11, 22.26], [2.35, 8.48, 22.27], [4.55, 9.19, 20.86], [0.16, 7.43, 20.97], [4.66, 6.79, 33.27], [2.43, 8.46, 33.35], [2.44, 5.96, 32.11], [4.65, 4.29, 32.11], [0.21, 5.13, 30.64], [4.66, 6.79, 30.65], [4.66, 4.29, 29.25], [2.43, 5.96, 29.25], [4.65, 6.79, 27.86], [0.21, 5.13, 27.86], [2.43, 5.96, 26.45], [4.65, 4.29, 26.45], [0.21, 5.1, 25.09], [4.66, 6.79, 25.09], [4.67, 4.29, 23.6], [2.45, 5.97, 23.72], [4.62, 6.85, 22.42], [0.3, 5.1, 22.37], [2.49, 6.03, 20.98], [4.88, 4.61, 20.77]], "largest_force_eV_per_A": 0.055}, "notes_on_the_results": {"warnings": ["The joined cell has rearranged, moving an atom of Nb in NbP by 2.0 Å, and another search could end elsewhere.", "Alone, the slab of NbP has rearranged, moving an atom of Nb by 2.0 Å, much as in the joined cell. Its bare levels are that slab's, and the work is measured against it.", "The new slab is one more start, and not a search of the face's reconstructions, and the second joined cell is one more placing. A lower joined cell would have a higher work, and could have another line-up and dipole. The comparison with measurements had each search's own bare slabs and joined cell, so it doesn't test a work that is found this way.", "The pairs of endings were ranked before this one was started again, and another could come first if it were too. The standard errors don't allow for that, or for a tie between endings."]}, "run_times": ["structure search with the learned potential PET-MAD and D3 (120 atoms): 202 s on 16 vCPUs (AMD EPYC).", "r²SCAN+rVV10 relaxation of a slab in our DFT code, 7 runs (60 to 120 atoms): 116 to 801 s each on 16 vCPUs (Intel Xeon).", "r²SCAN+rVV10 single point of a slab in our DFT code, 7 runs (60 to 120 atoms): 107 to 762 s each on 16 vCPUs (Intel Xeon).", "r²SCAN+rVV10 single point of a slab in our DFT code, 2 runs (120 atoms): 264 to 291 s each on 16 vCPUs (AMD EPYC, Intel Xeon).", "r²SCAN+rVV10 single point of a slab in our DFT code, 3 runs (60 atoms): 68 to 100 s each on 8 vCPUs (AMD EPYC, Intel Xeon).", "r²SCAN+rVV10 relaxation of a slab in our DFT code (60 atoms): 97 s on 8 vCPUs (AMD EPYC).", "search of a film's placings with the learned potential PET-MAD and D3 (120 atoms): 54 s on 16 vCPUs (AMD EPYC).", "r²SCAN+rVV10 relaxation of a slab in our DFT code (120 atoms): 436 s on 16 vCPUs (Intel Xeon)."]}